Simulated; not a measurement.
{"formula": "Zr5Al4", "space_group": "P6_3/mcm", "property": "vacancy", "of": {"defect": "Al vacancy", "site": ["Al", "2b", 0, 0, 0], "charge": 0}, "method": {"name": "r²SCAN supercell, relaxed in a fixed cell", "program": "dft", "known_error": "In 25 pure metals the vacancy's energy was 0.3 eV from the measured one on average and up to 1.1 eV off; no alloy or metallic compound was checked, and of magnetic compounds only two oxides, whose O vacancies were 0.3 and 0.9 eV too high."}, "notes": ["It is in a supercell of 54 atoms that repeats every 10.2 Å.", "In the compound the chemical potential of Al is at most its element's, and wherever it is lower, the vacancy costs less by as much.", "An element's sites are numbered in the order in which the structure lists them."], "values": {"formation_energy_with_its_atom_put_in_its_element_eV": 1.45, "the_same_with_no_atom_moved_eV": 1.59, "element_as": "fcc Al (space group Fm-3m)", "change_of_net_moment_muB": 0.0}, "structure": {"cell": {"a": 8.441, "c": 5.794}, "sites": [["Zr", "4d", "1/3", "2/3", 0], ["Zr", "6g", 0.2902, 0, 0.25], ["Al", "2b", 0, 0, 0], ["Al", "6g", 0.63, 0, 0.25]], "relaxed_in": "r²SCAN", "starting_structure": "a calculated one from the Materials Project"}, "ground_state": {"method": "r²SCAN", "program": "dft", "energy_above_hull_meV_per_atom": 64, "magnetic_order": "none"}, "notes_on_the_results": {"notes": ["Of the sites that DFT relaxed, the cheapest is Al1.", "Relaxing moves the nearest atoms: 6 Zr by 0.13 Å inwards; 2 Al by 0.02 Å outwards.", "A learned potential (PET-OMat) gave DFT its first guesses, and found no other low minimum by pushing the atoms around this vacancy. Also relaxed: Al2, 1.05 eV higher (its largest move is Zr's 0.78 Å and its shortest new contact is Al–Al at 3.03 Å). That comparison is only on the relaxation's coarser k-points."]}, "run_times": {"this_property": ["The learned potential PET-OMat, relaxations of a supercell with a vacancy (53 atoms, 2 defect positions): 27 s on 16 vCPUs (AMD EPYC).", "r²SCAN relaxation in a fixed cell, 6 runs (3×3×3 k-mesh): from 19 s (54 atoms, 4 steps) to 2.9 min (53 atoms, spin-polarised, 4 steps) on 16 vCPUs, summing to 9.1 min.", "r²SCAN single point, 11 runs: from 13 s (53 atoms, 3×3×3 k-mesh) to 4.4 min (53 atoms, 3×3×3 k-mesh, spin-polarised) on 16 vCPUs, summing to 21 min.", "r²SCAN single point (18 atoms, 81 k-points): 14 s on 4 vCPUs (AMD EPYC).", "Together these used 8.1 vCPU-hours.", "Its runs, timed or not, include those on the perfect crystal, but not any shared ones behind its element's energy."]}}